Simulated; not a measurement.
{"formula": "Rb2ZrCl6", "space_group": "Fm-3m", "property": "electric field gradients and quadrupole couplings", "method": {"name": "r²SCAN+rVV10", "program": "dft", "known_error": "In our tests on 74 crystals, 83 quadrupole couplings of various elements lay typically 10% from the measured ones, and within 25% four times in five, though small ones can be far off."}, "notes": ["The gradients are for atoms at rest. Vzz is the tensor's principal value of largest size. A coupling is the size of eQVzz/h, for the isotope's tabulated quadrupole moment Q (Stone, IAEA, INDC(NDS)-0833, 2021).", "The remaining notes are on the crystal's structure and ground state.", "The gap of a halide in r²SCAN+rVV10 is typically 25 to 35% too narrow, by our tests."], "values": {"sites": {"Rb": {"Vzz_1e21_V_per_m2": 0.0}, "Zr": {"Vzz_1e21_V_per_m2": 0.0}, "Cl": {"Vzz_1e21_V_per_m2": 3.8, "asymmetry": 0.0, "Vzz_axis": "along ⟨100⟩ (towards a neighbouring Zr)", "isotope": "35Cl", "quadrupole_coupling_size_MHz": 7.51, "highest_NQR_line_MHz": 3.76}}}, "structure": {"cell": {"a": 10.053}, "sites": [["Rb", "8c", 0.25, 0.25, 0.25], ["Zr", "4a", 0, 0, 0], ["Cl", "24e", 0.2454, 0, 0]], "relaxed_in": "r²SCAN+rVV10", "starting_structure": "a measured one from the Crystallography Open Database"}, "ground_state": {"method": "r²SCAN+rVV10", "program": "dft", "energy_above_hull_meV_per_atom": 0, "magnetic_order": "none"}, "notes_on_the_results": {"notes": ["Among the atoms of Cl, Vzz lies along 3 different directions.", "By Löwdin's projections, Cl's p orbital along the axis of Vzz holds 1.77 electrons, and the two across it 1.88 each on average. These counts move charge from anions to cations, so they compare only between sites with like neighbours, and to about 0.03 electron. In our tests an imbalance of under 0.2 electron followed the gradient poorly."]}, "run_times": {"this_property": ["r²SCAN+rVV10 single point with electric field gradients (9 atoms, 6×6×6 k-mesh): 9 s on 4 vCPUs (AMD EPYC).", "r²SCAN+rVV10 single point (9 atoms, 6×6×6 k-mesh): 11 s on 4 vCPUs (AMD EPYC).", "Together these used 80 vCPU-seconds."]}}